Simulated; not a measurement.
{"series": "Ne through openings in monolayer 1H-WSe₂", "what_changes": "the opening", "about": "These values are gathered from the members' own records, and the series may have further members that aren't given here. A pair of members is compared in the methods that have both. The methods disagree on it if two put it in opposite orders, each by more than any stated margin, and it's otherwise too close to tell if one is within that margin. Signs are counted likewise. A percentage is null where the mean size is within the margin. Agreement between methods doesn't show that they're right.", "quantities": [{"quantity": "the highest saddle on the lowest way through that was found, over the free gas and the empty sheet (negative where it's no barrier to a molecule that comes from the gas), in eV", "methods_and_checks": ["Plane-wave PAW DFT in VASP 6.6.1, on a neutral, free-standing sheet. r²SCAN+rVV10 (in TaS₂ and NbS₂, rev-vdW-DF2) relaxed the minima and paths, which the learned potential PET-MAD-S 1.6 proposed, and the other functionals are single points at its structures. Energies are static, with no zero-point terms. This kind missed four of its five marks against measurements, in r²SCAN+rVV10, one of them only for want of two rates. The barriers out of bilayer silica's cage for Ar, Kr and Xe are 1% under, 11% over and 22% over those that we infer from release temperatures on Ru (Zhong et al., Adv. Funct. Mater. 29, 1806583), so their rise from Ar to Xe is 57% too steep. Ten wells on graphene are 19% deeper in all than values scaled from graphite's, and neon's twice as deep. Three wells' heights are within 4%. Of twelve measured limits on rates through perfect sheets, ten are met, and for two we have no rate. We found no measured barrier for a known vacancy, boundary or hole, so those are unchecked. The search can miss a lower path or minimum. Eight random cases were searched again, harder and from another seed: seven gave the same within 2 meV, and one a top 16% higher. In cells 1.8 times as large, three cases on graphene and h-BN had tops and wells within 7%. The other functionals are at the main one's lattice constant, so part of their spread is strain. In graphene and h-BN, RPBE gains about 0.8 eV for each Å by which the sheet's bonds lengthen in all, which can be most of a low barrier, and rev-vdW-DF2 a third of that. On the chalcogenides that turns the relaxations' noise into up to 0.01 eV, or all of helium's well. "], "members": [{"member": "no defect", "r²SCAN+rVV10": 7.58, "HSE06+D3(BJ)": 7.95, "rev-vdW-DF2": 7.48, "RPBE+D3(0)": 7.96}, {"member": "one Se vacancy in the upper face", "note": "In the well that counts as within the opening the gas lies outside the sheet, one of whose atoms is 1.7 Å from its place, so its energy includes that change.", "r²SCAN+rVV10": 6.96, "HSE06+D3(BJ)": 7.01, "rev-vdW-DF2": 6.93, "RPBE+D3(0)": 7.4}, {"member": "two Se vacancies, one in each face and as close as they can be", "r²SCAN+rVV10": 4.75, "HSE06+D3(BJ)": 4.69, "rev-vdW-DF2": 4.9, "RPBE+D3(0)": 5.35}], "agreement": {"margin": 0.05, "all methods": {"on_each_member's_sign": {"agree": 3, "disagree": 0}, "on_each_pair's_order": {"agree": 3, "disagree": 0}}, "HSE06+D3(BJ) against r²SCAN+rVV10": {"on_each_member's_sign": {"agree": 3, "disagree": 0}, "on_each_pair's_order": {"agree": 3, "disagree": 0}, "mean_difference": 0.12, "mean_absolute_difference_as_percent_of_the_mean_size": 2.5, "mean_absolute_difference_in_changes_between_members_as_percent_of_their_mean_size": 15.2}, "rev-vdW-DF2 against r²SCAN+rVV10": {"on_each_member's_sign": {"agree": 3, "disagree": 0}, "on_each_pair's_order": {"agree": 3, "disagree": 0}, "mean_difference": 0.00667, "mean_absolute_difference_as_percent_of_the_mean_size": 1.5, "mean_absolute_difference_in_changes_between_members_as_percent_of_their_mean_size": 8.8}, "RPBE+D3(0) against r²SCAN+rVV10": {"on_each_member's_sign": {"agree": 3, "disagree": 0}, "on_each_pair's_order": {"agree": 3, "disagree": 0}, "mean_difference": 0.473, "mean_absolute_difference_as_percent_of_the_mean_size": 7.4, "mean_absolute_difference_in_changes_between_members_as_percent_of_their_mean_size": 7.8}}}, {"quantity": "the lowest unbonded minimum that was found at the opening before any hump of the way through, from above, over the free gas and the empty sheet (negative where it binds), in eV", "methods_and_checks": ["Plane-wave PAW DFT in VASP 6.6.1, on a neutral, free-standing sheet. r²SCAN+rVV10 (in TaS₂ and NbS₂, rev-vdW-DF2) relaxed the minima and paths, which the learned potential PET-MAD-S 1.6 proposed, and the other functionals are single points at its structures. Energies are static, with no zero-point terms. This kind missed four of its five marks against measurements, in r²SCAN+rVV10, one of them only for want of two rates. The barriers out of bilayer silica's cage for Ar, Kr and Xe are 1% under, 11% over and 22% over those that we infer from release temperatures on Ru (Zhong et al., Adv. Funct. Mater. 29, 1806583), so their rise from Ar to Xe is 57% too steep. Ten wells on graphene are 19% deeper in all than values scaled from graphite's, and neon's twice as deep. Three wells' heights are within 4%. Of twelve measured limits on rates through perfect sheets, ten are met, and for two we have no rate. We found no measured barrier for a known vacancy, boundary or hole, so those are unchecked. The search can miss a lower path or minimum. Eight random cases were searched again, harder and from another seed: seven gave the same within 2 meV, and one a top 16% higher. In cells 1.8 times as large, three cases on graphene and h-BN had tops and wells within 7%. The other functionals are at the main one's lattice constant, so part of their spread is strain. In graphene and h-BN, RPBE gains about 0.8 eV for each Å by which the sheet's bonds lengthen in all, which can be most of a low barrier, and rev-vdW-DF2 a third of that. On the chalcogenides that turns the relaxations' noise into up to 0.01 eV, or all of helium's well. "], "members": [{"member": "no defect", "r²SCAN+rVV10": -0.053, "HSE06+D3(BJ)": -0.032, "rev-vdW-DF2": -0.049, "RPBE+D3(0)": -0.06}, {"member": "one Se vacancy in the upper face", "r²SCAN+rVV10": -0.089, "HSE06+D3(BJ)": -0.058, "rev-vdW-DF2": -0.061, "RPBE+D3(0)": -0.068}, {"member": "two Se vacancies, one in each face and as close as they can be", "r²SCAN+rVV10": -0.086, "HSE06+D3(BJ)": -0.054, "rev-vdW-DF2": -0.06, "RPBE+D3(0)": -0.069}], "agreement": {"margin": 0.02, "all methods": {"on_each_member's_sign": {"agree": 3, "disagree": 0}, "on_each_pair's_order": {"agree": 0, "disagree": 0, "too_close_to_tell": 3}}, "HSE06+D3(BJ) against r²SCAN+rVV10": {"on_each_member's_sign": {"agree": 3, "disagree": 0}, "on_each_pair's_order": {"agree": 2, "disagree": 0, "too_close_to_tell": 1}, "mean_difference": 0.028, "mean_absolute_difference_as_percent_of_the_mean_size": 36.8, "mean_absolute_difference_in_changes_between_members_as_percent_of_their_mean_size": 30.6}, "rev-vdW-DF2 against r²SCAN+rVV10": {"on_each_member's_sign": {"agree": 3, "disagree": 0}, "on_each_pair's_order": {"agree": 0, "disagree": 0, "too_close_to_tell": 3}, "mean_difference": 0.0193, "mean_absolute_difference_as_percent_of_the_mean_size": 25.4, "mean_absolute_difference_in_changes_between_members_as_percent_of_their_mean_size": 66.7}, "RPBE+D3(0) against r²SCAN+rVV10": {"on_each_member's_sign": {"agree": 3, "disagree": 0}, "on_each_pair's_order": {"agree": 0, "disagree": 0, "too_close_to_tell": 3}, "mean_difference": 0.0103, "mean_absolute_difference_as_percent_of_the_mean_size": 19.7, "mean_absolute_difference_in_changes_between_members_as_percent_of_their_mean_size": 77.8}}}]}